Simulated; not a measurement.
{"subject": "Segregation of Ti in place of Ni to the coincidence interface of NiAl(110) with N-terminated wurtzite AlN(000-1)", "series": ["Guests in place of Ni at the coincidence interface of NiAl(110) with N-terminated wurtzite AlN(000-1), in which the guest changes", "Ti in place of Ni at the interfaces of NiAl (CsCl type), in which the other material or the faces that meet changes"], "method": "Plane-wave PAW r²SCAN, at a cutoff of 510 eV, with no spin–orbit coupling, zero-point energy or entropy. The periodic cell has 196 sites and one guest for every 0.93 nm² of the interface, 8.1 Å from its images. Its size is fixed, and its second interface, whose atoms are held, is 14.2 Å away across the NiAl. The learned potential PET-MAD proposed forms at the interface from 66 starts. r²SCAN relaxed 6 of those forms, mostly the likeliest to be lowest. The perfect crystal, in a cell of 128 sites, was searched likewise. Throughout, the perfect crystal included, the guest replaces one Ni atom. It may prefer another sort of site, which isn't compared here. A guest beside a vacancy wasn't tried, and a large one may lie lower there. Nor was it tried on the sites of the AlN or inside that, where it may lie lower. Relaxations ran to 0.015 eV/Å, looser than the program's default, on 4 k-points with a Gaussian smearing of 0.25 eV. Each energy is a single point on 26 k-points, at a smearing of 0.15 eV, with a search for lower electronic states, extrapolated to no smearing. In those the program solves a few k-points and interpolates to the rest, which isn't its default, and the search's trials take a coarser mesh. The other cells' meshes are about as dense. The other methods are such single points on r²SCAN's lowest structures, scaled to their own volume of NiAl: PBEsol (480 eV, lengths × 0.9993) and RPBE (480 eV, lengths × 1.0186). Neighbours are an element's atoms up to 1.25 times as far as its nearest. A Bader charge is left out where the program warned that the basins are ill-defined. A segregation energy is a form's energy less that of the guest's lowest form in the perfect crystal, so a negative one means that the interface binds it. Whether the guest would dissolve or precipitate isn't tested.", "known_errors": "In our tests on 6 cases at interfaces, twice the area moved the lowest segregation energy by 0.04 eV on average (8% of the mean size, and at most 0.11 eV), and the change in the work of separation by 0.07 eV on average (8% of the mean size, and at most 0.18 eV). Harder searches on other potentials found a form over 0.05 eV lower, in the bulk or at the interface, in none of 20 random cases, and on the faces in 4 of 20. None of those tests had a compound wire or SiO2. ", "lab_check": "Too few measurements could be compared to pass or fail our segregation energies at interfaces. Against the only one, a loosely measured enthalpy at Al's interface with Al₂O₃, r²SCAN bound the guest too weakly, by 57% of the measured size.", "clean_interface": {"method": "r²SCAN", "surface_cells_of_wire_and_partner": [8, 11], "angle_between_their_shortest_lattice_vectors_deg": 12.4, "wire_strain_percent": 0, "partner_principal_strains_percent": [3.7, -2.7], "wire_thickness_A": 14.2, "partner_thickness_A": 10.3, "wire_atoms_in_a_full_layer": 16, "wire_atoms_added_at_the_interface": -4, "wires_outer_layers": [{"atoms": 12, "spacing_from_the_partners_first_layer_A": 1.84}], "pairs_across_the_interface": {"Al-Al": {"shortest_A": 2.65, "within_2.9_A": {"pairs_per_nm2": 6.5, "mean_A": 2.77}}, "Al-N": {"shortest_A": 1.88, "within_2.3_A": {"pairs_per_nm2": 7.5, "mean_A": 1.94}}, "Ni-Al": {"shortest_A": 2.72, "within_2.94_A": {"pairs_per_nm2": 5.4, "mean_A": 2.83}}, "Ni-N": {"shortest_A": 1.98, "within_2.34_A": {"pairs_per_nm2": 5.4, "mean_A": 2.03}}}, "work_of_separation_J_m2": 3.96, "parted_face": "The faces keep the interface's own arrangement or number of atoms, so they aren't both perfect.", "work_of_adhesion_against_a_perfect_face_J_m2": 3.44, "work_of_parting_one_layer_within_the_wire_J_m2": 3.42, "found_by": "learned potentials' searches over translations and the number of the wire's formula units, with the lowest forms relaxed in r²SCAN. The orientation and termination were chosen, and the interface was kept sharp.", "antisites": "The clean interface already has Ni on a site of the crystal's Al (2.8 Å from the plane). Sites here are named by their atoms in the clean cell. So a guest or vacancy in such an atom's place is really on the other sublattice, and its binding includes that antisite's removal, while the other element in its place restores the crystal's order."}, "in_the_perfect_crystal": [{"form": "in place of Ni", "r²SCAN": {"site_without_the_guest": {"neighbours": "8 Al at a mean 2.48 Å and 6 Ni at a mean 2.86 Å", "Voronoi_volume_A3": 11.7}, "guest_to_neighbours_A": {"Al": [2.6, 2.6, 2.6, 2.6, 2.6, 2.6, 2.6, 2.61], "Ni": [2.83, 2.83, 2.83, 2.83, 2.84, 2.84]}, "guest_Voronoi_volume_A3": 12.9, "largest_move_of_the_host_A": 0.12, "guest_Bader_charge_e": 0.86, "guest_Hirshfeld_moment_muB": 0.9}, "PBEsol": {"guest_Hirshfeld_moment_muB": 0.0}, "RPBE": {"guest_Hirshfeld_moment_muB": 0.1}}], "at_the_interface": [{"form": "in place of Ni, 2.8 Å from the plane", "such_places_per_nm2": 1.08, "r²SCAN": {"site_without_the_guest": {"neighbours": "5 Al at a mean 2.64 Å and 7 Ni at a mean 2.49 Å", "Voronoi_volume_A3": 11.6}, "guest_to_neighbours_A": {"Ni": [2.4, 2.45, 2.46, 2.46, 2.48, 2.49, 2.56], "Al": [2.65, 2.73, 2.81, 2.85, 2.89, 2.92]}, "guest_Voronoi_volume_A3": 12.2, "largest_move_of_the_host_A": 0.16, "guest_Bader_charge_e": 1.34, "guest_Hirshfeld_moment_muB": 0.0, "segregation_energy_eV": -2.09}, "PBEsol": {"guest_Hirshfeld_moment_muB": 0.0}, "RPBE": {"guest_Hirshfeld_moment_muB": 0.0}}, {"form": "in place of Ni, 2.8 Å from the plane", "such_places_per_nm2": 1.08, "r²SCAN": {"site_without_the_guest": {"neighbours": "7 Al at a mean 2.53 Å and 7 Ni at a mean 2.77 Å", "Voronoi_volume_A3": 12.0}, "guest_to_neighbours_A": {"Ni": [2.38, 2.39, 2.55, 2.8, 2.87], "Al": [2.63, 2.66, 2.67, 2.68, 2.7, 2.74, 2.77]}, "guest_Voronoi_volume_A3": 12.9, "largest_move_of_the_host_A": 0.23, "guest_Bader_charge_e": 1.16, "guest_Hirshfeld_moment_muB": 0.0, "segregation_energy_eV": -1.65}}, {"form": "in place of Ni, 0.9 Å from the plane (the roomiest site)", "such_places_per_nm2": 1.08, "r²SCAN": {"site_without_the_guest": {"neighbours": "1 N at a mean 1.98 Å, 6 Al at a mean 2.64 Å and 3 Ni at a mean 2.83 Å", "Voronoi_volume_A3": 13.5}, "guest_to_neighbours_A": {"N": [1.96], "Al": [2.6, 2.7, 2.79, 2.81, 2.86, 3.01, 3.18, 3.21], "Ni": [2.63, 2.77, 2.86]}, "guest_Voronoi_volume_A3": 15.0, "largest_move_of_the_host_A": 0.42, "guest_Hirshfeld_moment_muB": 0.79, "segregation_energy_eV": -1.37}}, {"form": "in place of Ni, 1.0 Å from the plane (the tightest site)", "such_places_per_nm2": 1.08, "r²SCAN": {"site_without_the_guest": {"neighbours": "1 N at a mean 2.06 Å, 6 Al at a mean 2.52 Å and 3 Ni at a mean 2.63 Å", "Voronoi_volume_A3": 11.6}, "guest_off_that_site_A": 0.38, "guest_to_neighbours_A": {"N": [2.05], "Ni": [2.47, 2.58, 2.94], "Al": [2.59, 2.64, 2.67, 2.74, 2.74, 2.76, 2.95]}, "guest_Voronoi_volume_A3": 12.8, "largest_move_of_the_host_A": 0.55, "guest_Bader_charge_e": 1.14, "guest_Hirshfeld_moment_muB": 0.67, "segregation_energy_eV": -1.23}}, {"form": "in place of Ni, 0.9 Å from the plane", "such_places_per_nm2": 1.08, "r²SCAN": {"site_without_the_guest": {"neighbours": "1 N at a mean 1.99 Å, 7 Al at a mean 2.59 Å and 4 Ni at a mean 2.87 Å", "Voronoi_volume_A3": 12.1}, "guest_to_neighbours_A": {"N": [1.92], "Ni": [2.49, 2.6, 3.05], "Al": [2.57, 2.81, 2.82, 2.85, 2.9, 2.97, 3.03, 3.06, 3.08]}, "guest_Voronoi_volume_A3": 14.0, "largest_move_of_the_host_A": 0.5, "guest_Hirshfeld_moment_muB": 0.0, "segregation_energy_eV": -1.14}}, {"form": "in place of Ni, 1.0 Å from the plane", "such_places_per_nm2": 1.08, "r²SCAN": {"site_without_the_guest": {"neighbours": "1 N at a mean 1.99 Å, 6 Al at a mean 2.52 Å and 3 Ni at a mean 2.84 Å", "Voronoi_volume_A3": 13.1}, "guest_to_neighbours_A": {"N": [1.96], "Al": [2.58, 2.71, 2.72, 2.84, 2.85, 2.93, 2.97], "Ni": [2.58, 2.86, 2.95]}, "guest_Voronoi_volume_A3": 15.6, "largest_move_of_the_host_A": 0.3, "guest_Bader_charge_e": 1.13, "guest_Hirshfeld_moment_muB": 0.88, "segregation_energy_eV": -1.11}}], "lowest_form": {"segregation_energy_eV": {"r²SCAN": -2.09, "PBEsol": -2.0, "RPBE": -1.86}, "agreement": "The methods agree on the sign. In r²SCAN, PBEsol and RPBE the interface binds the guest. They span 0.23 eV, or 11% of the largest."}, "cohesion": {"method": "The cell is parted between its two materials by 13 Å of vacuum, with a dipole correction, and relaxed. The change in the work of separation is the guest's energy on the faces less that in its lowest form at the interface (Rice and Wang's measure), so a positive one strengthens it and a negative one embrittles it. This is ideal brittle parting, with no plasticity, and it matters only as far as the guest gathers there. r²SCAN relaxed 2 of the potential's forms on the faces. The two materials stay joined at the cell's second interface.", "lab_check": "This sort missed its lab check, of the sign of a guest's effect on adhesion. With the guest in the lowest form that counted on either face, r²SCAN (in some cases r²SCAN+rVV10) had the right sign in 12 of 13 cases where it lowers a measured adhesion, and in 6 of 11 where it raises one (3 of 11 before we found values on oxides' faces unsound, and stopped counting them). With the guest kept on the wire's face those were 9 of 13 and 9 of 11. Most of the measurements are loose, and a bare face can be far more reactive than a real one.", "doubts": ["Some of these results are doubtful; see the notes after them."], "with_the_guest_on_the_face_of_the_wire": {"form": "in place of Ni, 1.9 Å beneath the outermost plane of the face of NiAl", "r²SCAN": {"site_without_the_guest": {"neighbours": "7 Ni at a mean 2.51 Å and 6 Al at a mean 2.75 Å", "Voronoi_volume_A3": 12.5}, "guest_to_neighbours_A": {"Ni": [2.37, 2.47, 2.48, 2.53, 2.55, 2.56, 2.59], "Al": [2.77, 2.83, 2.85, 2.95, 2.96, 2.99]}, "guest_Voronoi_volume_A3": 13.6, "largest_move_of_the_host_A": 0.33, "guest_Bader_charge_e": 1.39, "guest_Hirshfeld_moment_muB": 0.0, "change_in_work_function_eV": 0.02, "segregation_energy_eV": -2.69}, "PBEsol": {"guest_Hirshfeld_moment_muB": 0.0}, "RPBE": {"guest_Hirshfeld_moment_muB": 0.0}, "change_in_work_of_separation_eV_per_guest": {"r²SCAN": -0.6, "PBEsol": -0.53, "RPBE": -0.46}, "at_this_coverage": {"r²SCAN": {"J_m2": -0.1, "percent_of_the_clean_work": -2.6}}, "agreement": "The methods agree on the sign. In r²SCAN, PBEsol and RPBE it lowers the work of this parting, which may not be the easiest. They span 0.14 eV, or 23% of the largest."}, "with_the_guest_on_the_face_of_the_other_material": "No form there counted, so there's no value, though that parting may be the easier one.", "notes_on_the_results": {"doubts": ["In r²SCAN, PBEsol and RPBE, on the faces, the cell without the guest is magnetic, and the guest can change its moments.", "The clean NiAl parts more easily within itself, so this isn't where the joint would break, and its own atoms may also gain by staying on the other face."]}}, "structure": {"about": "The lowest form at the interface, relaxed in r²SCAN, in Å, from the guest outwards. The interface is normal to z.", "cell": [[0.0, 8.099, 0.0], [-11.454, 0.0, 0.0], [0.233, -0.344, 24.457]], "atoms": "Ti 0.00 0.00 0.00; Ni -1.41 -0.25 1.93; Ni -1.47 0.08 -1.96; Ni 1.48 -1.95 -0.20; Ni -1.35 -2.06 0.12; Ni -1.35 2.07 0.18; Ni 1.44 0.09 -2.03; Ni 1.45 2.11 0.12; Al 0.15 1.61 2.10; Al 0.61 -1.80 1.96; Al 2.81 0.08 0.05; Al -0.03 -1.96 -2.06; Al -0.01 2.11 -1.97; Al -2.92 0.02 0.10; Al -2.87 -1.94 -1.92; Al 0.10 -3.99 0.03; Al -0.02 0.08 -4.02; Al -2.79 1.98 2.11; Al -2.86 2.10 -1.91; Al 2.86 2.11 -1.98; Al 2.87 -1.94 -2.13; N 0.42 1.28 3.94; Al -2.96 -2.00 2.17; Al 2.84 2.55 2.00; N 1.38 -1.77 3.71; N -1.72 -1.01 3.89; Al 0.05 -0.53 4.39; Ni 4.12 0.45 1.99; Ni 4.20 -1.89 -0.12; Ni -1.18 -4.02 1.98; Ni -1.45 -3.95 -1.99; Ni 1.43 -3.97 -2.03; Ni -1.47 -1.95 -4.03; Ni -4.31 0.08 -1.93; Ni 1.42 2.11 -3.98; Ni 4.29 0.08 -2.01; Ni -1.47 2.12 -3.99; Ni 1.42 -1.95 -4.09; Ni 4.22 2.19 0.09; Ni -4.29 2.12 0.17; Al 2.88 -3.87 -0.05; Ni -4.44 -1.96 0.14; Al -2.81 -3.99 0.06; Al -2.87 0.08 -3.99; Ni -4.51 -0.07 2.01; Al 2.86 0.08 -4.04; N -2.70 1.96 4.00; Al -0.97 2.44 4.53; Al 2.19 1.62 4.48; N 3.55 0.46 3.88; Al -3.04 0.20 4.49; Al 3.18 -1.31 4.28; N -0.63 -3.96 3.88; N 2.56 3.33 3.73; Al 5.62 0.12 0.05; Al -1.93 -2.78 4.50; Al -0.02 -3.97 -4.02; Al 1.14 -3.55 4.32; Al 5.19 -1.96 1.98; Ni -4.20 -3.96 1.90; Ni -4.29 -3.96 -1.94; N -3.69 -3.15 3.80; Ni -4.28 -1.94 -4.00; N -4.76 -0.26 3.97; Ni -4.29 2.10 -3.98; Ni 4.33 -3.99 -2.00; Ni -1.44 0.07 -6.05; Ni 1.43 0.07 -6.06; Ni 4.32 2.08 -3.98; Ni 4.33 -1.95 -4.07; N 0.10 -0.57 6.30; Al -2.88 -3.97 -4.00; Al -0.01 -1.96 -6.04; Al 2.88 -3.98 -4.03; Al -0.01 2.10 -6.00; Al -5.72 -1.94 -2.00; Al -5.71 2.11 -1.93; N 4.66 -2.46 3.75; Al 5.73 2.21 2.05; Al -4.07 3.17 4.44; N -0.94 2.38 6.40; Al 5.67 -3.95 0.06; N 2.19 1.63 6.35; Al -2.88 -1.95 -6.03; Al -5.71 0.08 -3.99; Al 2.87 2.10 -5.99; Al 2.87 -1.95 -6.05; Al 5.29 0.88 4.47; Al -2.87 2.10 -6.02; Al 0.44 1.18 6.92; Al -5.08 -2.00 4.47; N -3.02 0.17 6.39; N 3.21 -1.33 6.24; Al -1.65 -1.01 6.92; N -1.98 -2.78 6.37; Al 4.28 3.88 4.35; Al 1.48 -1.78 6.86; N 1.15 -3.54 6.25; N 5.65 2.66 3.90; Ni -4.30 0.08 -6.01; Ni 4.30 0.08 -6.02; Ni 1.44 4.12 -6.03; Ni -1.45 4.12 -6.04; Al -2.70 1.94 6.93; Al 3.56 0.42 6.89; Al -0.59 -3.96 6.93; Al -5.71 -3.98 -4.01; Al 2.52 3.40 6.89; Al 0.01 0.06 -8.09; N -4.08 3.14 6.35; N 5.30 0.90 6.36; Ni -1.45 -1.96 -8.02; Ni 1.46 2.09 -7.99; N -5.11 -2.05 6.35; Ni -1.42 2.10 -8.01; Ni 1.44 -1.98 -8.05; Al -4.78 -0.28 6.92; N 4.25 3.86 6.27; Ni -4.31 4.13 -6.06; Ni 4.32 4.13 -6.06; Al -3.73 -3.22 6.95; Al -5.72 -1.95 -6.04; Al -5.72 2.10 -6.00; Al -2.87 0.08 -8.06; Al 2.85 0.06 -8.09; Al 4.58 -2.49 6.87; N 0.44 1.20 8.81; N -1.65 -1.00 8.81; Al 0.01 4.11 -8.05; N 1.47 -1.75 8.76; Al 5.62 2.67 6.89; Ni 4.29 2.08 -7.99; Ni -4.31 -1.93 -8.02; Ni 4.30 -1.94 -8.05; Ni -4.33 2.10 -8.02; Al 0.09 -0.56 9.36; N -2.70 1.96 8.83; N 3.55 0.46 8.79; Al -2.89 4.13 -8.08; Al 2.90 4.12 -8.09; N -0.60 -3.93 8.82; Al -0.93 2.40 9.38; N 2.50 3.42 8.78; Al 2.19 1.66 9.39; Al -3.04 0.18 9.38; Al -5.74 0.08 -8.05; Al 3.21 -1.29 9.36; Al -1.98 -2.75 9.43; N -4.79 -0.26 8.82; Al 1.14 -3.49 9.41; N -3.73 -3.19 8.83; Al 0.01 2.10 -9.98; N 4.59 -2.47 8.78; Ni -1.45 0.06 -10.11; Al -0.02 -1.97 -10.03; Ni 1.42 0.02 -10.24; Al -2.86 2.09 -9.96; Al -2.87 -1.95 -10.05; Al 2.87 2.09 -10.02; Al 2.87 -1.96 -10.06; Al -4.09 3.14 9.36; N 5.62 2.69 8.79; Al -5.74 4.13 -8.13; Al 5.29 0.92 9.39; Al -5.12 -2.01 9.40; Ni -1.40 4.12 -10.03; Ni -4.35 0.09 -10.04; Ni 4.25 0.07 -10.09; Ni 1.49 4.09 -10.06; Al 4.24 3.87 9.35; N 0.09 -0.60 11.23; N -0.92 2.36 11.28; N 2.21 1.63 11.30; N -3.04 0.17 11.28; Al -5.75 2.08 -10.01; Al -5.71 -1.94 -10.08; N 3.22 -1.33 11.26; Ni -4.29 4.14 -10.20; N -1.99 -2.77 11.34; N 1.14 -3.51 11.31; Al 0.46 1.12 11.85; Ni 4.32 4.14 -10.32; Al -1.65 -0.99 11.93; Al 1.48 -1.73 11.88; Al -2.69 1.93 11.78; N -4.08 3.11 11.25; Al 3.57 0.40 11.94; N 5.30 0.91 11.30; N -5.12 -2.04 11.31; N 4.24 3.85 11.23; Al -0.59 -3.99 11.98; Al 2.52 3.40 11.95; Al -4.78 -0.28 11.97; Al -3.74 -3.26 11.90; Al 4.58 -2.52 11.85; Al 5.62 2.70 11.85"}, "run_times": ["relaxations with the learned potential PET-MAD, which propose the guest's sites, 3 runs (128 to 196 atoms): 52 to 423 s each on 16 vCPUs (AMD EPYC, Intel Xeon).", "r²SCAN relaxation, 13 runs (128 to 196 atoms): 128 to 866 s each on 8 vCPUs (AMD EPYC, Intel Xeon).", "r²SCAN single point, with a search for lower electronic states, in the DFT code (128 atoms): 36 s on one H200.", "r²SCAN single point, with a search for lower electronic states, in the DFT code, 5 runs (128 to 196 atoms): 584 to 1,325 s each on 16 vCPUs (AMD EPYC, Intel Xeon).", "PBEsol stresses of the perfect crystal, for its lattice, in the DFT code (2 atoms): 5 s on 16 vCPUs (AMD EPYC).", "PBEsol single point, with a search for lower electronic states, in the DFT code (128 atoms): 771 s on 16 vCPUs (Intel Xeon).", "PBEsol single point, with a search for lower electronic states, in the DFT code (128 atoms): 19 s on one H200.", "RPBE stresses of the perfect crystal, for its lattice, in the DFT code (2 atoms): 7 s on 16 vCPUs (AMD EPYC).", "RPBE single point, with a search for lower electronic states, in the DFT code (128 atoms): 375 s on 16 vCPUs (AMD EPYC).", "RPBE single point, with a search for lower electronic states, in the DFT code, 6 runs (128 to 196 atoms): 23 to 103 s each on one H100.", "r²SCAN single point, with a search for lower electronic states, in the DFT code, 10 runs (196 atoms): 34 to 179 s each on one H100.", "r²SCAN single point, with a search for lower electronic states, in the DFT code, in which at least one calculation stopped for want of memory, 3 runs (196 atoms): 794 to 2,485 s each on 16 vCPUs (AMD EPYC, Intel Xeon).", "r²SCAN relaxation, 7 runs (196 atoms): 21 to 49 s each on one H100.", "PBEsol single point, with a search for lower electronic states, in the DFT code, 5 runs (196 atoms): 24 to 91 s each on one H100."]}